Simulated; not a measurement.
{"formula": "Mn3RhP2", "space_group": "Pmc2_1", "property": "electric field gradients and quadrupole couplings", "method": {"name": "r²SCAN", "program": "dft", "known_error": "In our tests on 74 crystals, none a known magnet or with a U, 83 quadrupole couplings lay typically 10% from the measured ones, but small ones can be far off, and in four salts with nearly degenerate d orbitals Fe's Mössbauer splittings were mostly 1.6 to 3 times too large."}, "notes": ["The gradients are for atoms at rest. Vzz is the tensor's principal value of largest size. A coupling is the size of eQVzz/h, for the isotope's tabulated quadrupole moment Q (Stone, IAEA, INDC(NDS)-0833, 2021). A site's number counts its element's sites in the structure's order.", "The gradients are those of the magnetic state, whose order, uneven filling of the orbitals or slight distortion can give a site a gradient or an asymmetry that the structure's symmetry forbids. Where it makes a site's atoms differ, the largest is given. An NQR line leaves out the hyperfine field of that order, which would split it.", "The remaining notes are on the crystal's structure and ground state.", "r²SCAN can give a metal moments that are too large, or that the real one lacks, and can choose the wrong order.", "r²SCAN's large moments on Mn made several metals' volumes over 5% too large in our tests."], "caution": "Some of these results are doubtful; see the notes after them.", "values": {"sites": {"Mn1": {"Vzz_1e21_V_per_m2": -2.1, "asymmetry": 0.36, "Vzz_axis": "at 19° to its shortest bond (to P)", "isotope": "55Mn", "quadrupole_coupling_size_MHz": 16.7, "highest_NQR_line_MHz": 4.9}, "Mn2": {"Vzz_1e21_V_per_m2": -1.4, "asymmetry": 0.04, "Vzz_axis": "at 28° to its shortest bond (to P)", "isotope": "55Mn", "quadrupole_coupling_size_MHz": 11.1, "highest_NQR_line_MHz": 3.34}, "Mn3": {"Vzz_1e21_V_per_m2": -1.88, "asymmetry": 0.43, "Vzz_axis": "at 28° to its shortest bond (to P)", "isotope": "55Mn", "quadrupole_coupling_size_MHz": 15.0, "highest_NQR_line_MHz": 4.35}, "Rh": {"Vzz_1e21_V_per_m2": 1.85, "asymmetry": 0.73}, "P1": {"Vzz_1e21_V_per_m2": -2.87, "asymmetry": 0.55}, "P2": {"Vzz_1e21_V_per_m2": 2.45, "asymmetry": 0.7}}}, "structure": {"cell": {"a": 3.66, "b": 7.098, "c": 6.189}, "sites": [["Mn", "2a", 0, 0.0828, 0], ["Mn", "2a", 0, 0.3176, 0.3882], ["Mn", "2b", 0.5, 0.423, 0.06], ["Rh", "2b", 0.5, 0.1794, 0.6756], ["P", "2a", 0, 0.3771, 0.7726], ["P", "2b", 0.5, 0.1314, 0.2877]], "relaxed_in": "r²SCAN", "starting_structure": "a calculated one, made by putting other elements into a structure from the Materials Project or the Crystallography Open Database and relaxing it with the learned potential PET-OMat"}, "ground_state": {"method": "r²SCAN", "program": "dft", "energy_above_hull_meV_per_atom": 7, "magnetic_order": "ferrimagnetic"}, "notes_on_the_results": {"notes": ["By Löwdin's projections, Mn1's d orbitals hold 5.64 electrons, and dxy + dx²−y² − (dxz + dyz)/2 − dz² is −0.06, with z along the axis of Vzz; Mn2's d orbitals hold 5.85 electrons, and dxy + dx²−y² − (dxz + dyz)/2 − dz² is −0.01, with z along the axis of Vzz; Mn3's d orbitals hold 5.66 electrons, and dxy + dx²−y² − (dxz + dyz)/2 − dz² is −0.06, with z along the axis of Vzz. These counts move charge from anions to cations, so they compare only between sites with like neighbours, and to about 0.03 electron. A positive imbalance makes Vzz more positive, but uneven p orbitals, which aren't counted, often outweigh it.", "At Rh, P1 and P2, a coarser mesh of k-points may change the gradient by up to a quarter, or by 0.04 × 10²¹ V/m² where it is small."]}, "run_times": {"this_property": ["r²SCAN single point with electric field gradients, 2 runs (12 atoms, spin-polarised): 73 s (540 k-points) and 1.9 min (1,176 k-points) on 16 vCPUs (AMD EPYC).", "r²SCAN single point (12 atoms, 540 k-points, spin-polarised): 53 s on 16 vCPUs (AMD EPYC).", "Together these used 63 vCPU-minutes."]}}